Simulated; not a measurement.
{"formula": "BaAgTeF", "space_group": "P4/nmm", "property": "point defect", "of": {"defect": "interstitial F"}, "method": {"name": "HSE06 supercell at one k-point, with the atoms held where r²SCAN+rVV10 left them after a search in PBEsol, and corrected for its size", "program": "VASP 6.6.1, with our DFT code for the band gap and the permittivities, and pydefect 0.10.1 for the correction"}, "notes": ["Charges from +1 to −1 were calculated, in a supercell of 48 atoms whose images lie 10.1 Å apart. There, at one mean-value k-point, away from Γ, VASP relaxed ten defect structures with PBEsol, and then, with r²SCAN+rVV10, the best at each charge that the defect held. A relaxation stops, often at its first step in the second functional, once it is predicted to gain under 4 meV more in the first or 8 meV in the second, and that gain is counted. One that runs out of steps may have up to 50 meV left. The size correction (after Kumagai and Oba) uses a static permittivity of 12.3 to 13.2 by axis.", "Each charge's spin was chosen at a k-point that splits degenerate levels, and in PBEsol unless another came close there, so a higher one may be the true one. Only its likeliest places were calculated, so a lower one may have been missed. Only the nearest neighbours are listed, so longer bonds may be left out.", "The remaining notes are on the crystal's structure and ground state.", "r²SCAN+rVV10 puts Cu's and Ag's filled d levels too high, so such a compound's gap is typically 0.6 to 1.1 eV too narrow, and can close.", "With spin–orbit coupling a gap in r²SCAN+rVV10 is usually too narrow, so it needn't be nearer the real one than the gap without."], "caution": "Some of these results are doubtful; see the notes after them.", "values": {"host_band_gap_eV": 2.52, "stable_charges": null, "transition_levels": [{"charges": "0/-1", "above_valence_band_eV": null, "below_conduction_band_eV": null}]}, "structure": {"origin_choice": 2, "cell": {"a": 4.529, "c": 9.544}, "sites": [["Ag", "2a", 0.75, 0.25, 0], ["Ba", "2c", 0.25, 0.25, 0.3538], ["Te", "2c", 0.25, 0.25, 0.8129], ["F", "2b", 0.75, 0.25, 0.5]], "relaxed_in": "r²SCAN+rVV10", "starting_structure": "a calculated one from the Materials Project"}, "ground_state": {"method": "r²SCAN+rVV10", "program": "our DFT code", "energy_above_hull_meV_per_atom": 0, "magnetic_order": "none"}, "notes_on_the_results": {"notes": ["VASP then ran HSE06 on four of the defect's structures and on the perfect cell, with the atoms held. Those are the states that were stable in r²SCAN or might become so, and the hybrid hasn't tested any other charge. The valence-band top is the perfect cell's highest level, moved by r²SCAN's step from its k-point to the true top, and the gap of 2.5 eV is HSE06's by our DFT code. These values leave out spin–orbit coupling, which narrows the ground state's gap by 0.20 eV.", "The study in r²SCAN has these doubts. At a charge of −1 the search missed a lower structure, that of the next charge, so its energy and levels aren't settled. That charge may be the lowest in mid-gap, so the energy there isn't settled. The hybrid ran only on its structures, so a level beside a charge of −1 isn't settled here either.", "As the Fermi level rises through the gap, the defect's charge seems to go from 0 to −1. (0/−1) isn't settled, and came out 0.97 eV above the valence-band top and 1.55 eV below the conduction-band bottom. No positive state was found to be stable in the gap (though the crossing (+1/0) lies only 0.20 eV inside the valence band).", "Counting from the valence-band top, the study from r²SCAN+rVV10's energies, in the same gap, has (0/−1) at 1.16 eV. Not all of that study's levels are settled.", "At a charge of −1, it has 2 Ba at 2.43 Å, 1 Ag at 2.50 Å, 1 F at 2.60 Å and 2 Te at 2.83 Å. At a charge of 0, with one unpaired electron and 53% of the atoms' spin on one Te, it has 3 F at 2.46 to 2.76 Å, 3 Ba at 2.62 to 2.71 Å and 1 Te at 2.62 Å, and one Te atom has moved 0.8 Å away from it.", "HSE06 often makes so wide a gap too narrow, by a few tenths of an eV or, in the widest, by over 2 eV, so levels may lie further from one edge or both than is given, and one just inside the true gap may be missed."], "on_the_method": {"known_error": "This sort of defect wasn't checked systematically, but donors' levels deeper than 0.1 eV were 0.3 eV from measured ones on average, and anion vacancies' 0.5 eV."}}, "run_times": {"this_property": ["Our DFT code, r²SCAN single point, 2 runs (8 atoms): 11 s (75 k-points) and 11 s (192 k-points) on 4 vCPUs (AMD EPYC).", "Our DFT code, r²SCAN single point with band energies, 2 runs (8 atoms, 75 k-points): 9 s (bands at 3 k-points) and 17 s (bands at 58 k-points) on 4 vCPUs (AMD EPYC).", "Our DFT code, HSE06 single point with band energies (8 atoms, 75 k-points, bands at 2 k-points): 44 s on 16 vCPUs (AMD EPYC).", "Our DFT code, r²SCAN single point with band energies (8 atoms, 147 k-points, bands at 4 k-points): 9 s on 4 vCPUs (AMD EPYC).", "Our DFT code, r²SCAN DFPT Γ-point phonons, permittivity and Born charges with their ground state (8 atoms, 72 k-points, further k-points of its own for the field's response): 36 s on 16 vCPUs (AMD EPYC).", "pydefect, finite-size charge corrections, 16 runs: 2 to 3 s each on 4 vCPUs, summing to 40 s.", "Its runs, timed or not, include those on the perfect crystal, and the semilocal search for the defect's structures."]}}